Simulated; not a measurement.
{"series": "Guests put into the same voids of amorphous TiN, in which only the guest changes", "guest": "Hf", "host": "amorphous TiN", "what": "One extra Hf atom, put in turn into each cell's roomiest void and the roomiest that lies 4.5 Å or more from that, and the lowest way that was found out of the place in which it comes to rest. That can be the site of a host atom, which it has pushed away. These are single hops, often uphill or with neighbours moving too, and not a path across the film.", "method": "Plane-wave PAW DFT in our DFT code, in neutral cells at the host's own lattice, with a Gaussian smearing of 0.1 eV and no vibrational terms. r²SCAN relaxed the atoms to about 0.025 eV/Å, and ran climbing-image elastic bands to 0.06, at the one k-point (¼, ¼, ¼) and without the program's default test that a top has only one unstable direction. Its energies are single points with a search for lower electronic states, on a shifted 2×2×2 mesh, with a smooth cutoff centred on 510 eV, and are extrapolated to no smearing. PBEsol and RPBE have the same structures, scaled to the host's volume in that functional, with no relaxation or search of their own, so a very low barrier can come out negative. They start from r²SCAN's state, or for a foreign guest from V to Ni afresh, with a moment on it.", "search": "The learned potential PET-MAD-S 1.6 let the guest fall, up to six times, to any lower state that it found within 2 Å or behind a barrier under 0.3 eV. It then pulled it in up to 16 directions until it rested in a well 2 Å or more away, and relaxed up to six of those paths. r²SCAN ran up to four of the lowest. From r²SCAN's start, another learned potential then made bands to up to 32 points around the guest, and r²SCAN ran up to three of the lowest. Where r²SCAN met a lower start, both searches proposed again from there, for up to six rounds in all. r²SCAN's lowest band from the last start that moves the guest 1.8 Å or more is given, with any that ends in a well preferred.", "definitions": "The solution energy is the cell's with the guest, less the host's and that of an atom of the guest's element. Where the host relaxed to a lower state once the guest was taken out, that state is the reference (host_settled_by_eV). The barrier is the path's top over its start, and the top over the element is the sum of those two. Any settling of the glass along the path counts in its top and end. Where the guest's resting place includes the chief moves of a still lower state, which the same cell reached once a guest was taken out in another run, that one is the reference (host_settled_in_another_run_by_eV). An element's reference is its crystal, relaxed in each functional: hexagonal close-packed Hf. A rate is (kT/h) exp(−barrier/kT), with that prefactor assumed, for a guest that is already at the start. It ignores the hop back, and so is no rate of diffusion. Neighbours lie within 0.45 Å of the sum of the two covalent radii. Charges and volumes are Bader's, and are null where the program warned of unstable basins at or beside the guest, and for Be, whose charges proved erratic. Moments are Hirshfeld's, and in a host that is otherwise no magnet a small one on the cell alone may be an artefact. atoms_near lists those within 3.6 Å of the guest, by their x, y and z from it in Å. band is at the one k-point, and gives each image's distance of the guest from its start in Å, and its energy in eV. Of the other bands, an unfinished one was usually stopped as too high, so its top is no saddle, and one to no well ends under 0.05 eV below its top. band's_warnings are the program's own codes. estimated_change_at_a_relaxed_volume_eV comes from the pressures and the bulk modulus, and isn't included in any value.", "lab_check": "This missed its check. It rests on three loose measurements of Cu's activation energy, with a mark of 25% on average. The last probably includes the energy of solution, and our mean top over the element is 58% under it. We found no value that we could use for amorphous Ta–N, Ta–Si–N, Ti–Si–N, W–N or a carbide. In 32 scored cases in metallic glasses the same barrier was on average 53% off, and too low in all. So these single hops' barriers and rates shouldn't be taken for those of long-range diffusion. No solution energy was checked.", "known_errors": "Sites differ, so in nitrides and carbides a case's mean solution energy has a standard error of about 0.24 eV (34% of its typical size), and its mean barrier one of 0.23 eV (18%). In other hosts those are 0.16 eV (26%) and 0.18 eV (16%). A missed path leaves a barrier too high, and a missed site leaves a solution energy too high and usually its barrier too low. A settling of the glass that no run exposed counts as binding, and leaves a solution energy too low. The later rounds of the search lowered the first round's top by over 0.1 eV in 161 of 791 voids. In 5% of hops the motion across the top is chiefly the host's, so the barrier of the guest's own step may differ. In 15 cases, a search twice as hard from another seed moved 90 solution energies by a mean of 0.24 eV (31% of their mean size): 22 down and 14 up by over 0.1 eV, and at worst by 2.0. It moved 88 barriers by a mean of 0.29 eV (22% of their mean size): 22 down and 24 up by over 0.1 eV, and at worst by 2.5. It moved those 15 cases' mean barriers by a mean of 0.16 eV (12% of their mean size). Going from the one k-point to the mesh moved 1309 barriers of voids and vacancies by a mean of 0.05 eV (5% of their mean size), and a 3×3×3 mesh then moved 16 voids' barriers by a mean of 0.02 eV (1% of their mean size). VASP's r²SCAN, on the same structures, differed from 23 barriers by a mean of 0.005 eV (0.5% of their mean size). The test of a top's order left 13 voids' barriers unchanged, 12 of them in metallic glasses. Three more, in trial cells of nitrides, gave no comparison, as the repeat found a lower start. No larger cell was tried.", "the_host": {"cells": "2 periodic cells with no surface, chosen from four or five for a low energy and no strong Bragg peak, though so small a cell can be partly ordered or demixed. Learned potentials quenched them from the melt (PET-MAD-S 1.6 at about 700 and 2000 K/ps), with springs to keep hot anions from pairing. The learned PET-MAD-S 1.6 annealed each briefly and kept whichever of 340 or more local disturbances, swaps of unlike atoms among them, lowered it, and r²SCAN relaxed it to about zero stress. Such a glass can still settle further, and a deposited film can be more porous, less pure or crystalline.", "atoms_in_a_cell": {"N": 60, "Ti": 60}, "in_r²SCAN_without_spin": {"density_g_cm3": 4.77, "one_cell's_rough_bulk_modulus_GPa": 200, "states_at_the_Fermi_level_per_eV_and_atom": 0.4, "mean_Bader_charges_e": {"N": -1.73, "Ti": 1.73}}}, "over_the_voids": {"solution_energy_eV": {"count": 4, "mean": {"PBEsol": -1.15, "RPBE": -0.5}, "r²SCAN's_range": [-2.01], "r²SCAN's_standard_error": 0.59, "methods'_agreement_beyond_0.05_eV": {"on_each_member's_sign": {"agree": 2, "disagree": 1, "too_close_to_tell": 1}, "on_each_pair's_order": {"agree": 6, "disagree": 0}}}, "barrier_eV": {"count": 3, "mean": {"r²SCAN": 1.76, "PBEsol": 1.6, "RPBE": 1.5}, "r²SCAN's_range": [2.28], "r²SCAN's_standard_error": 0.35, "methods'_agreement_beyond_0.05_eV": {"on_each_member's_sign": {"agree": 3, "disagree": 0}, "on_each_pair's_order": {"agree": 3, "disagree": 0}}}, "top_over_the_element_eV": {"count": 3, "mean": {"r²SCAN": 0.7, "PBEsol": 0.16}, "r²SCAN's_range": [0.27], "r²SCAN's_standard_error": 0.42, "methods'_agreement_beyond_0.05_eV": {"on_each_member's_sign": {"agree": 1, "disagree": 2}, "on_each_pair's_order": {"agree": 2, "disagree": 0, "too_close_to_tell": 1}}}}, "voids": [{"cell": 1, "no_barrier": "The cell crystallised along this path.", "solution_energy_eV": {"r²SCAN": -0.04, "PBEsol": -0.29, "RPBE": 0.07}, "in_r²SCAN": {"start's_distance_from_the_void_Å": 0.6, "at_the_start": {"neighbours": {"N": {"count": 5, "shortest_Å": 2.03, "mean_Å": 2.17}, "Ti": {"count": 11, "shortest_Å": 2.59, "mean_Å": 3.04}}, "charge_e": 1.68, "volume_Å³": 12.1, "moment_μB": 0.0, "atoms_near": "N -0.31 -2.00 0.20; N 1.61 0.00 -1.45; N -1.72 0.38 1.26; N 1.55 -0.35 1.57; N -1.51 0.72 -1.51; Ti -1.33 2.21 0.26; Ti -1.81 -1.72 -1.22; Ti 1.22 -2.11 -1.41; Ti 2.88 -0.33 0.14; Ti 1.48 1.60 1.91; Ti -1.46 -1.55 2.04; Ti 1.65 2.19 -1.25; Ti 1.30 -2.32 1.50; N -0.54 -1.72 -2.81; Ti -3.30 0.49 -0.32; Ti -1.29 1.26 2.95; N 3.09 1.58 0.49; N -0.30 3.41 -0.94; N -0.49 2.90 2.00"}, "host_atoms_displaced_over_1_Å_at_the_start": {"N": 1}, "rise_in_the_cell's_pressure_on_insertion_GPa": 2.53, "estimated_change_at_a_relaxed_volume_eV": {"solution_energy": -0.13}}}, {"cell": 1, "solution_energy_eV": {"r²SCAN": -2.01, "PBEsol": -2.48, "RPBE": -1.67}, "barrier_eV": {"r²SCAN": 2.28, "PBEsol": 2.36, "RPBE": 2.05}, "top_over_the_element_eV": {"r²SCAN": 0.27, "PBEsol": -0.12, "RPBE": 0.38}, "end_over_start_eV": {"r²SCAN": 0.86, "PBEsol": 0.99, "RPBE": 0.77}, "log10_of_the_hop's_rate_per_s": {"100 °C": {"r²SCAN": -17.9, "PBEsol": -18.9, "RPBE": -14.7, "spread": 4.2}, "400 °C": {"r²SCAN": -3.9, "PBEsol": -4.5, "RPBE": -2.2, "spread": 2.3}}, "host_settled_in_another_run_by_eV": {"r²SCAN": 0.82}, "in_r²SCAN": {"start's_distance_from_the_void_Å": 1.1, "at_the_start": {"neighbours": {"N": {"count": 6, "shortest_Å": 2.09, "mean_Å": 2.22}, "Ti": {"count": 11, "shortest_Å": 2.75, "mean_Å": 3.1}}, "charge_e": 2.09, "volume_Å³": 10.8, "moment_μB": 0.0, "atoms_near": "N -0.39 -1.98 -0.56; N 1.65 0.08 -1.40; N -1.77 0.04 1.33; N -1.41 0.63 -1.59; N 0.43 2.18 0.54; N 1.34 -0.44 1.87; Ti 2.35 1.17 0.83; Ti -1.83 -2.02 0.89; Ti -0.54 -0.36 2.82; Ti 0.17 0.61 -2.85; Ti -1.37 2.01 1.68; Ti 1.03 -1.92 -2.04; Ti -3.00 0.57 -0.23; Ti -1.83 -1.37 -2.07; Ti -1.14 2.68 -1.40"}, "host_atoms_displaced_over_1_Å_at_the_start": {"N": 6, "Ti": 5}, "rise_in_the_cell's_pressure_on_insertion_GPa": 1.4, "estimated_change_at_a_relaxed_volume_eV": {"solution_energy": -0.02, "barrier": -0.06}, "at_the_top": {"neighbours": {"N": {"count": 6, "shortest_Å": 1.97, "mean_Å": 2.32}, "Ti": {"count": 10, "shortest_Å": 2.75, "mean_Å": 3.15}}, "charge_e": 2.11, "volume_Å³": 11.5, "moment_μB": 0.0}, "moving_most_across_the_top": "the guest", "at_the_end": {"neighbours": {"N": {"count": 5, "shortest_Å": 2.06, "mean_Å": 2.14}, "Ti": {"count": 10, "shortest_Å": 2.73, "mean_Å": 3.05}}, "charge_e": 1.88, "volume_Å³": 13.0, "moment_μB": 0.0}, "jump_Å": 2.48, "neighbours_left_behind": 9, "other_atoms_that_moved_over_1_Å": [], "band": [[0.0, 0.0], [0.1, 0.08], [0.3, 0.65], [0.6, 1.33], [0.9, 2.04], [1.3, 2.27], [1.6, 2.14], [1.8, 1.89], [2.1, 1.33], [2.4, 0.93], [2.5, 0.83]], "other_bands'_tops_eV": ["2.27", "2.27", "3.23 (unfinished)"], "moved_with_spin": false, "rise_in_the_cell's_pressure_from_start_to_top_GPa": 0.9}}, {"cell": 2, "solution_energy_eV": {"r²SCAN": -1.61, "PBEsol": -1.87, "RPBE": -1.18}, "barrier_eV": {"r²SCAN": 1.9, "PBEsol": 1.69, "RPBE": 1.58}, "top_over_the_element_eV": {"r²SCAN": 0.3, "PBEsol": -0.18, "RPBE": 0.4}, "end_over_start_eV": {"r²SCAN": 1.72, "PBEsol": 1.62, "RPBE": 1.45}, "log10_of_the_hop's_rate_per_s": {"100 °C": {"r²SCAN": -12.8, "PBEsol": -9.9, "RPBE": -8.4, "spread": 4.4}, "400 °C": {"r²SCAN": -1.1, "PBEsol": 0.5, "RPBE": 1.3, "spread": 2.4}}, "in_r²SCAN": {"start's_distance_from_the_void_Å": 0.5, "at_the_start": {"neighbours": {"N": {"count": 6, "shortest_Å": 2.07, "mean_Å": 2.32}, "Ti": {"count": 12, "shortest_Å": 2.74, "mean_Å": 3.14}}, "charge_e": 1.76, "volume_Å³": 13.0, "moment_μB": 0.0, "cell's_moment_μB": 0.8}, "host_atoms_displaced_over_1_Å_at_the_start": {}, "rise_in_the_cell's_pressure_on_insertion_GPa": 1.02, "estimated_change_at_a_relaxed_volume_eV": {"solution_energy": -0.02, "barrier": -0.05}, "at_the_top": {"neighbours": {"N": {"count": 6, "shortest_Å": 2.11, "mean_Å": 2.35}, "Ti": {"count": 10, "shortest_Å": 2.74, "mean_Å": 3.08}}, "charge_e": 1.88, "volume_Å³": 12.8, "moment_μB": 0.0, "atoms_near": "N -0.42 1.91 -0.79; N -1.87 -0.88 0.60; N 0.27 0.01 2.19; N 1.20 -0.06 -2.03; N 0.59 -2.40 0.24; Ti 1.83 -1.39 1.49; N 2.43 0.87 1.01; Ti -1.84 2.09 0.69; Ti -1.32 -2.56 -0.44; Ti 2.76 0.46 -0.83; Ti 1.76 -1.91 -1.46; Ti 0.86 1.88 -2.30; Ti -1.37 -1.05 2.62; Ti 1.27 1.90 2.14; Ti -3.24 -0.46 -0.77; N 3.24 -1.43 -0.07"}, "moving_most_across_the_top": "the guest", "at_the_end": {"neighbours": {"N": {"count": 6, "shortest_Å": 2.14, "mean_Å": 2.3}, "Ti": {"count": 10, "shortest_Å": 2.74, "mean_Å": 3.07}}, "charge_e": 1.86, "volume_Å³": 12.4, "moment_μB": 0.0}, "jump_Å": 2.18, "neighbours_left_behind": 9, "other_atoms_that_moved_over_1_Å": ["Ti 1.2", "N 1.1"], "band": [[0.0, 0.0], [0.3, 0.35], [0.7, 0.59], [0.6, 0.56], [1.2, 1.66], [2.1, 1.98], [2.2, 1.83]], "other_bands'_tops_eV": ["3.48", "3.53", "3.79 (unfinished)", "4.48 (unfinished)"], "moved_with_spin": false, "rise_in_the_cell's_pressure_from_start_to_top_GPa": 0.89}}, {"cell": 2, "took_the_site_of_a_host_atom": "Ti", "barrier_eV": {"PBEsol": 0.77, "RPBE": 0.86}, "end_over_start_eV": {"PBEsol": -0.21, "RPBE": -0.52}, "log10_of_the_hop's_rate_per_s": {"100 °C": {"r²SCAN": -1.8, "PBEsol": 2.6, "RPBE": 1.2, "spread": 4.4}, "400 °C": {"r²SCAN": 5.0, "PBEsol": 7.4, "RPBE": 6.7, "spread": 2.4}}, "in_r²SCAN": {"start's_distance_from_the_void_Å": 2.2, "at_the_start": {"neighbours": {"N": {"count": 6, "shortest_Å": 2.11, "mean_Å": 2.29}, "Ti": {"count": 12, "shortest_Å": 2.79, "mean_Å": 3.2}}, "charge_e": 2.01, "volume_Å³": 12.1, "moment_μB": 0.0, "atoms_near": "N 0.13 1.77 -1.15; N 1.98 -0.14 -0.80; N -1.11 -0.59 1.79; N -1.12 -1.31 -1.58; N 1.28 1.01 1.69; N -2.47 0.57 -0.50; Ti 1.88 2.07 -0.07; Ti -2.50 -1.23 0.62; Ti 0.10 0.32 2.99; Ti 0.01 -2.30 1.93; Ti -1.58 1.58 -2.10; Ti -0.42 -2.94 -0.89; Ti 2.46 -2.02 0.02; Ti 1.29 1.31 -2.77; Ti -2.70 1.81 1.00; Ti 3.24 0.35 1.01; N 1.39 -2.88 -1.42; Ti -0.22 3.57 -0.43"}, "host_atoms_displaced_over_1_Å_at_the_start": {"Ti": 2}, "rise_in_the_cell's_pressure_on_insertion_GPa": 1.58, "estimated_change_at_a_relaxed_volume_eV": {"solution_energy": -0.05, "barrier": 0.03}, "at_the_top": {"neighbours": {"N": {"count": 5, "shortest_Å": 2.09, "mean_Å": 2.17}, "Ti": {"count": 10, "shortest_Å": 2.66, "mean_Å": 3.04}}, "charge_e": 1.9, "volume_Å³": 11.7, "moment_μB": 0.0, "atoms_near": "N -1.85 -0.98 -0.08; N 1.66 0.80 0.99; N -0.51 1.24 -1.74; N -0.65 2.05 0.63; N 0.91 -2.05 0.10; Ti -1.52 -0.50 -2.13; Ti 0.97 2.37 -0.75; Ti 0.26 1.56 2.33; Ti -0.90 -2.63 0.53; Ti 2.20 -1.36 1.43; Ti -2.15 2.06 -0.68; Ti 1.78 -1.84 -1.68; N 2.21 0.11 -2.16; N -1.13 0.24 2.90; Ti -2.68 -0.58 1.85; Ti 3.23 0.62 -0.39; N -0.08 -1.83 -2.99; N -3.27 1.07 0.82"}, "moving_most_across_the_top": "the guest", "at_the_end": {"neighbours": {"N": {"count": 6, "shortest_Å": 2.07, "mean_Å": 2.2}, "Ti": {"count": 10, "shortest_Å": 2.76, "mean_Å": 3.05}}, "charge_e": 2.12, "volume_Å³": 11.2, "moment_μB": 0.0}, "jump_Å": 2.24, "neighbours_left_behind": 9, "other_atoms_that_moved_over_1_Å": ["Ti 2.3", "Ti 1.6", "Ti 1.1", "Ti 1.1"], "band": [[0.0, 0.0], [0.6, 0.46], [1.0, 0.84], [1.0, 0.88], [1.1, 1.04], [1.5, 1.18], [2.1, 0.73], [2.6, -0.02], [2.6, -0.02], [2.3, 0.04], [2.2, -0.03]], "band's_warnings": ["neb_end_point"], "moved_with_spin": false, "rise_in_the_cell's_pressure_from_start_to_top_GPa": -0.59}}], "run_times": ["a search for paths on the learned potential PET-MAD-S 1.6 (121 atoms): 2,452 s on 16 vCPUs (Intel Xeon).", "r²SCAN relaxations and elastic bands in our DFT code, for a guest in a void, 4 runs (121 atoms): 732 to 3,878 s each on 16 vCPUs (Intel Xeon 6975P-C, Intel Xeon Platinum 8488C).", "searches for saddles and their ends with a learned potential, and not DFT, 7 runs (121 atoms): 50 to 227 s each on one shared H100.", "r²SCAN relaxations and elastic bands in our DFT code, for a guest in a void, 8 runs (121 atoms): 26 to 93 s each on one H100.", "searches for lower electronic states, and single points in r²SCAN, PBEsol and RPBE, in our DFT code, 5 runs (120 to 121 atoms): 33 to 127 s each on one H100.", "a search for paths on the learned potential PET-MAD-S 1.6, 2 runs (121 atoms): 2,287 to 2,330 s each on 4 vCPUs (AMD EPYC, Intel Xeon).", "r²SCAN relaxation of an element's crystal in our DFT code (2 atoms): 15 s on 8 vCPUs (AMD EPYC).", "PBEsol relaxation of an element's crystal in our DFT code (2 atoms): 10 s on 8 vCPUs (AMD EPYC).", "RPBE relaxation of an element's crystal in our DFT code (2 atoms): 11 s on 8 vCPUs (AMD EPYC).", "searches for lower electronic states, and single points in r²SCAN, PBEsol and RPBE, in our DFT code, 2 runs (120 atoms): 33 to 42 s each on one H200."]}